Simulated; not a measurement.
{"formula": "Ca3Pt8Ge", "space_group": "R3m", "property": "relaxed structure and formation energy", "method": {"name": "r²SCAN", "program": "our DFT code", "known_error": "On alloys and other crystals with few anions or none in our tests, it missed measured formation enthalpies by 0.05 eV per atom and volumes by 1.5% on average. Its competing phases and elements may have used any of our builds. Put on one zero, their energies agreed within 0.13 meV per atom in nine of ten, but about one magnetic run in fifty ended in another state."}, "notes": ["A learned potential took the relaxation's first steps, and DFT finished it. No distortion of lower symmetry was looked for, except any that an order of spins or orbitals brings, so the crystal may be unstable against one.", "The values with spin–orbit coupling rest on a further run, with no atom moved. All the others leave it out. In our tests on six compounds, our DFT code and VASP differed by 0.01 eV per atom on average in the coupling's effect on the formation energy.", "The hull is built from a list of measured and predicted phases of these elements, in the same method. Most of those were relaxed by a learned potential and then loosely by DFT, which in a few left the potential's cell as it was.", "In our tests the cohesive energies of 22 transition metals missed by 0.4 eV per atom on average, and a compound carries its elements' errors in proportion.", "The states at the Fermi level are averaged over about 0.1 eV.", "A label such as Ca1 counts that element's sites, in the structure's order.", "The formation energy is relative to fcc Ca, fcc Pt and diamond Ge.", "Our list of phases has no other structure of this formula, so none was compared."], "structure": {"cell": {"a": 5.413, "c": 26.495}, "sites": [["Ca", "3a", 0, 0, 0], ["Ca", "3a", 0, 0, 0.1321], ["Ca", "3a", 0, 0, 0.5208], ["Pt", "3a", 0, 0, 0.317], ["Pt", "3a", 0, 0, 0.8195], ["Pt", "9b", 0.164, 0.836, 0.4035], ["Pt", "9b", 0.1671, 0.8329, 0.9015], ["Ge", "3a", 0, 0, 0.6626]], "relaxed_in": "r²SCAN", "before_relaxation": {"source": "a calculated one from the Alexandria database", "space_group": "R3m", "cell": {"a": 5.474, "c": 26.507}, "sites": [["Ca", "3a", 0, 0, 0], ["Ca", "3a", 0, 0, 0.1308], ["Ca", "3a", 0, 0, 0.5197], ["Pt", "3a", 0, 0, 0.3163], ["Pt", "3a", 0, 0, 0.8182], ["Pt", "9b", 0.1643, 0.8357, 0.4019], ["Pt", "9b", 0.1669, 0.8331, 0.9007], ["Ge", "3a", 0, 0, 0.6591]]}}, "values": {"formation_energy_eV_per_atom": -0.804, "energy_above_hull_meV_per_atom": 76, "cohesive_energy_eV_per_atom": 5.44, "band_gap_eV": 0.0, "states_at_fermi_level_per_eV_per_atom": 0.59, "unenhanced_sommerfeld_coefficient_mJ_per_K2_per_mol_of_atoms": 1.38, "density_g_per_cm3": 12.99, "volume_Å3_per_atom": 18.67, "magnetic_order": "none", "formation_energy_with_spin_orbit_eV_per_atom": -0.776, "band_gap_with_spin_orbit_eV": 0.0, "states_at_fermi_level_with_spin_orbit_per_eV_per_atom": 0.56, "dimensions_of_bonding": 3, "is_polar": true, "nearest_neighbours_Å": {"Pt–Ge": 2.53, "Pt–Pt": 2.66, "Ca–Pt": 2.98}, "neighbours": {"Ca1": "12 Pt (3 at 3.04, 3 at 3.15 and 6 at 3.28 Å), 3 Ge at 3.13 Å and 1 Ca at 3.50 Å", "Ca2": "12 Pt (3 at 3.14 and 9 at 3.17 Å) and 4 Ca (3 at 3.45 and 1 at 3.50 Å)", "Ca3": "12 Pt (6 at 2.98, 3 at 3.26 and 3 at 3.47 Å), 3 Ca at 3.45 Å and 1 Ge at 3.76 Å", "Pt1": "6 Pt (3 at 2.68 and 3 at 2.76 Å), 3 Ge at 3.14 Å and 3 Ca at 3.15 Å", "Pt2": "6 Pt (3 at 2.68 and 3 at 2.70 Å) and 6 Ca (3 at 3.17 and 3 at 3.26 Å) [icosahedron]", "Pt3": "1 Ge at 2.53 Å, 6 Pt at 2.66 to 2.76 Å and 5 Ca (2 at 3.17, 2 at 3.28 and 1 at 3.47 Å)", "Pt4": "6 Pt (2 at 2.68, 2 at 2.70 and 2 at 2.71 Å) and 4 Ca (2 at 2.98, 1 at 3.04 and 1 at 3.14 Å)", "Ge": "6 Pt (3 at 2.53 and 3 at 3.14 Å) and 4 Ca (3 at 3.13 and 1 at 3.76 Å) [6 more Pt at 3.69 Å]"}, "lowest_mixture_of_other_formulas": [{"formula": "CaPt3Ge", "space_group": "P4mm", "share_of_atoms": 0.417, "formation_energy_eV_per_atom": -0.838, "structure_is_from": "our own calculations"}, {"formula": "CaPt3", "space_group": "R-3m", "share_of_atoms": 0.333, "formation_energy_eV_per_atom": -0.824, "structure_is_by_analogy": true}, {"formula": "CaPt2", "space_group": "Fd-3m", "share_of_atoms": 0.25, "formation_energy_eV_per_atom": -1.024, "structure_is_from": "the Materials Project"}], "energy_above_that_mixture_meV_per_atom": 76}, "notes_on_the_results": {"notes": ["No lower state came from starting with parallel spins."]}, "run_times": {"relaxation_and_ground_state": ["The learned potential PET-MAD, first guess at the structure, which DFT may not use (12 atoms): 10 s on 4 vCPUs (AMD EPYC).", "Our DFT code, r²SCAN single point, 5 runs (12 atoms): from 20 s (196 k-points, light settings) to 62 s (196 k-points, spin-polarised, light settings) on 4 vCPUs (Intel Xeon), summing to 3.2 min.", "Our DFT code, r²SCAN relaxation, 2 runs (12 atoms): 8 s (196 k-points, 6 steps) and 34 s (500 k-points, 4 steps) on 16 vCPUs.", "Our DFT code, r²SCAN single point with band energies (12 atoms, 242 k-points, bands at 98 k-points): 24 s on 16 vCPUs (Intel Xeon).", "Our DFT code, r²SCAN single point with density of states (12 atoms, 108 k-points, 864-point k-mesh for the density of states): 17 s on 16 vCPUs (Intel Xeon).", "Our DFT code, r²SCAN+SOC single point with density of states (12 atoms, 108 k-points, 864-point k-mesh for the density of states): 53 s on 16 vCPUs (Intel Xeon).", "Together these used 50 vCPU-minutes."]}}